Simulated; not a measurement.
{"formula": "NaCu4F8", "space_group": "C2/m", "property": "electric field gradients and quadrupole couplings", "method": {"name": "r²SCAN+U (U = 3 eV on Cu)", "program": "dft", "known_error": "In our tests on 74 crystals, none a known magnet or with a U, 83 quadrupole couplings lay typically 10% from the measured ones, but small ones can be far off, and in four salts with nearly degenerate d orbitals Fe's Mössbauer splittings were mostly 1.6 to 3 times too large."}, "notes": ["The gradients are for atoms at rest. Vzz is the tensor's principal value of largest size. A coupling is the size of eQVzz/h, for the isotope's tabulated quadrupole moment Q (Stone, IAEA, INDC(NDS)-0833, 2021). A site's number counts its element's sites in the structure's order.", "The gradients are those of the magnetic state, whose order, uneven filling of the orbitals or slight distortion can give a site a gradient or an asymmetry that the structure's symmetry forbids. Where it makes a site's atoms differ, the largest is given. An NQR line leaves out the hyperfine field of that order, which would split it.", "The remaining notes are on the crystal's structure and ground state.", "r²SCAN+U can choose the wrong magnetic order, or give one to a crystal that really has none."], "caution": "Some of these results are doubtful; see the notes after them.", "values": {"sites": {"Na": {"Vzz_1e21_V_per_m2": -0.57, "asymmetry": 0.05, "isotope": "23Na", "quadrupole_coupling_size_MHz": 1.42, "highest_NQR_line_MHz": 0.711}, "Cu1": {"Vzz_1e21_V_per_m2": -14.7, "asymmetry": 0.2, "Vzz_axis": "at 90° to its shortest bond (to F)", "isotope": "63Cu", "quadrupole_coupling_size_MHz": 78.0, "highest_NQR_line_MHz": 39.3}, "Cu2": {"Vzz_1e21_V_per_m2": -16.5, "asymmetry": 0.21, "Vzz_axis": "towards a neighbouring F", "isotope": "63Cu", "quadrupole_coupling_size_MHz": 87.7, "highest_NQR_line_MHz": 44.2}, "F1": {"Vzz_1e21_V_per_m2": -6.13, "asymmetry": 0.49}, "F2": {"Vzz_1e21_V_per_m2": 5.86, "asymmetry": 0.81}, "F3": {"Vzz_1e21_V_per_m2": 5.2, "asymmetry": 0.64}}}, "structure": {"cell": {"a": 10.816, "b": 5.92, "c": 7.396, "beta": 129.77}, "sites": [["Na", "2a", 0, 0, 0], ["Cu", "4h", 0, 0.2483, 0.5], ["Cu", "4i", 0.2737, 0, 0.0084], ["F", "4i", 0.0082, 0, 0.3309], ["F", "4i", 0.4818, 0, 0.654], ["F", "8j", 0.2193, 0.2349, 0.1437]], "relaxed_in": "r²SCAN+U (U = 3 eV on Cu)", "starting_structure": "a calculated one from the Alexandria database"}, "ground_state": {"method": "r²SCAN+U", "program": "dft", "energy_above_hull_meV_per_atom": 108, "magnetic_order": "ferromagnetic", "kind_of_order_is_decided_in_this_method": false}, "notes_on_the_results": {"notes": ["By Löwdin's projections, Cu1's d orbitals hold 9.34 electrons, and dxy + dx²−y² − (dxz + dyz)/2 − dz² is −0.60, with z along the axis of Vzz; Cu2's d orbitals hold 9.38 electrons, and dxy + dx²−y² − (dxz + dyz)/2 − dz² is −0.58, with z along the axis of Vzz. These counts move charge from anions to cations, so they compare only between sites with like neighbours, and to about 0.03 electron. A positive imbalance makes Vzz more positive, but uneven p orbitals, which aren't counted, often outweigh it.", "At Na, F1, F2 and F3, a coarser mesh of k-points may change the gradient by up to a quarter, or by 0.04 × 10²¹ V/m² where it is small.", "Where the asymmetry is near 1, Vzz's sign and axis say little.", "The remaining notes are on the crystal's structure and ground state.", "The lowest calculated mixture of competing phases rests on the fitted energy of Cu, with which that metal's compounds are usually off by 0.1 eV for each of its atoms, and seldom by over 0.3. Alloys and other metal-rich compounds of Cu are left out in r²SCAN+U, and one of them might lower the mixture.", "The magnetic order is undecided, since the lowest states are too close to rank with confidence.", "The electrons with a U may settle in several states, and this is the lowest that a search found in this cell.", "The ground state's Fermi level lies less than 0.1 eV above a gap of about 2.2 eV, with 1 electron between them for every 13 atoms.", "The crystal comes out as a metal with its U, which suits insulators: a U favours moments, and an order of charges or orbitals that would open a gap can be missed."]}, "run_times": {"this_property": ["r²SCAN+U single point with electric field gradients, 2 runs (13 atoms, spin-polarised): 90 s (567 k-points) and 2.5 min (1,008 k-points) on 16 vCPUs (Intel Xeon).", "r²SCAN+U single point (13 atoms, 576 k-points, spin-polarised): 98 s on 16 vCPUs (Intel Xeon).", "Together these used 89 vCPU-minutes."]}}